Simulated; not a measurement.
{"formula": "LaZn2InAl", "space_group": "I-4m2", "property": "surface energy and work function", "of": {"face": "(0 0 1)", "termination": "half a plane of La, with Zn at 1.22 Å beneath it as cut"}, "method": {"name": "r²SCAN on a slab", "program": "dft", "known_error": "In our r²SCAN tests, work functions were 0.2 eV too low on average and up to 0.7 (37 faces of 16 crystals), and five elements' mean surface energies within 21% of measurement; compounds' are untested."}, "notes": ["The surface stress is rough: in our test on one face of a metal, it went from 0.8 to 1.9 N/m with the mesh and the thickness.", "The cut leaves half of one plane on each side, and a face that ends in a whole plane can have very different values.", "The cut breaks 21.3 La–Zn (3.30 Å), 10.6 La–Al (3.55 Å), 10.6 La–In (3.55 Å) and 5.3 Zn–Zn (2.43 Å) bonds per nm², for the two new faces together.", "The slab is bare and stoichiometric. A learned potential (PET-OMat) chose its cut and starting positions, from which r²SCAN relaxed it. A reconstruction may have been missed, and no other thickness was tried."], "structure": {"cell": {"a": 4.336, "c": 11.247}, "sites": [["La", "2a", 0, 0, 0], ["Zn", "4e", 0, 0, 0.3919], ["In", "2c", 0, 0.5, 0.25], ["Al", "2d", 0, 0.5, 0.75]], "relaxed_in": "r²SCAN", "starting_structure": "a calculated one from the Open Quantum Materials Database", "slab": {"atoms": 30, "thickness_A": 16.9, "surface_cell": {"a": 6.13, "b": 6.13, "gamma": 90.0}}}, "values": {"surface_energy_J_per_m2": 1.55, "work_function_eV": 2.38, "tensile_surface_stress_averaged_over_directions_N_per_m": 0.4, "outer_atoms_move_out_from_slab_middle_A": {"La": -0.32}}, "ground_state": {"method": "r²SCAN", "program": "dft", "energy_above_hull_meV_per_atom": 16, "magnetic_order": "none"}, "notes_on_the_results": {"notes": ["Another cut of this face gives 1.4 J/m², as the mean of its two sides.", "Another cut of this face gives 1.49 J/m², as the mean of its two sides."]}, "run_times": {"this_property": ["The learned potential PET-OMat, first guess at the structure, which DFT may not use (5 atoms): 9 s on 4 vCPUs (Intel Xeon).", "The learned potential PET-OMat, screening and relaxations of candidate slabs, 3 runs (at most 112 atoms): from 32 s (1 face) to 2.5 min (12 faces) on 16 vCPUs, summing to 3.8 min.", "r²SCAN relaxation in a fixed cell, 6 runs (cell with vacuum): from 42 s (15 atoms, 81 k-points, 4 steps) to 3.5 min (40 atoms, 27 k-points, 5 steps) on 16 vCPUs (Intel Xeon), summing to 9.6 min.", "r²SCAN single point, 8 runs: from 35 s (15 atoms, 169 k-points, cell with vacuum) to 3.1 min (40 atoms, 65 k-points, cell with vacuum) on 16 vCPUs (Intel Xeon), summing to 11 min.", "r²SCAN single point, 3 runs (5 atoms): from 60 s (2,028 k-points) to 1.9 min (2,025 k-points) on 4 vCPUs (Intel Xeon), summing to 4.3 min.", "Together these used 6.7 vCPU-hours.", "These runs were for 6 cuts of its faces together."]}}